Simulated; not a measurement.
{"formula": "LaCo2C2", "space_group": "I4/mmm", "property": "orbital make-up of the electronic states", "method": {"name": "r²SCAN, with Löwdin's projections of the states", "program": "our DFT code", "known_error": "In our tests on 61 crystals, our DFT code and VASP agreed within 0.05 eV on a centre and 1 point on a share nine times in ten, but another choice of orbitals often changes a share by 10 to 60% of itself, and typically moves a centre by 0.1 eV, or by 0.3 for an early metal's d and 0.7 for a metal's p."}, "notes": ["Our DFT code projects the states on free atoms' orbitals, made orthogonal by Löwdin's method, and our own script averages over energy, so counts and shares are approximate.", "A shell's centre is the mean energy of the middle 80% of its filled states, over all its element's atoms, and its marks are the means around their 10% and 90% points. Its count includes its share of the bonds, so a formally empty shell has one too.", "Energies are from the Fermi level, and states are counted down to −12 eV, or −17 for La 5d and C 2p. A shell may have gaps between its marks, so its centre is a mean and needn't be a level. Weight in a distant band can pull a mark far out, and the centre too.", "Densities of states are of both spins, and are converged to about 5%, except beside narrow peaks and in dips. Those at the Fermi level are averaged over about 0.1 eV, so beside a steep edge they take in its tail.", "The rest of the states lies in shells that aren't named, such as most elements' outer s, or in no orbital, as between the atoms. Most metals' empty p shells aren't projected on, so their neighbours' counts and shares take in part of that weight.", "The d shell of La is wide enough to take in part of the neighbours' states, so its weight in the filled states and at the Fermi level can be too high.", "The f shell of La is empty in the free atom, so its count is mixed in from other states, and its weight in the filled states and at the Fermi level depends much on the projection.", "The remaining notes are on the crystal's structure and ground state.", "r²SCAN puts the magnetic metals Cr, Fe and Co too low in energy beside many of their compounds, so one that has been made can seem unstable, most of all where that element is among its competing phases."], "structure": {"cell": {"a": 3.35, "c": 10.776}, "sites": [["La", "2a", 0, 0, 0], ["Co", "4d", 0, 0.5, 0.25], ["C", "4e", 0, 0, 0.3404]], "relaxed_in": "r²SCAN", "starting_structure": "a calculated one from the Alexandria database"}, "values": {"filled_shells": {"La 5d": {"electrons_per_atom": 2.0, "centre_eV": null, "lower_mark_eV": null, "upper_mark_eV": -0.4}, "La 4f": {"electrons_per_atom": 0.2, "centre_eV": -2.1, "lower_mark_eV": -5.4, "upper_mark_eV": -0.3}, "Co 3d": {"electrons_per_atom": 7.7, "centre_eV": -2.98, "lower_mark_eV": -5.6, "upper_mark_eV": -1.2}, "C 2p": {"electrons_per_atom": 3.3, "centre_eV": -4.73, "lower_mark_eV": -6.4, "upper_mark_eV": -2.1}}, "states_at_the_fermi_level_per_eV_per_atom": 0.42, "mean_states_per_eV_per_atom_in_ranges_from_the_fermi_level": {"−1.5 to 0 eV": 0.55, "−0.3 to 0 eV": 0.37, "0 to 0.3 eV": 0.63, "0 to 1.5 eV": 0.75}, "shares_at_the_fermi_level_percent": {"Co 3d": 38, "La 5d": 36, "C 2p": 14, "La 4f": 6, "the rest": 7}, "states_at_the_fermi_level_per_eV_per_atom_of_its_element": {"La 5d": 0.75, "La 4f": 0.12, "Co 3d": 0.4, "C 2p": 0.15}}, "ground_state": {"method": "r²SCAN", "program": "our DFT code", "energy_above_hull_meV_per_atom": 111, "magnetic_order": "none"}, "notes_on_the_results": {"notes": ["Part of La 5d lies far down, among the s bands, which pull its lower mark down to −10.1 eV, and can pull its centre too, which comes out at −3.55 eV, so neither is given as a value.", "Within 1.5 eV of the Fermi level the density of states, per eV and atom and averaged over about 0.1 eV, is highest (1.51) at −1.45 eV. It stays above half of that from −2.33 to −1.23 eV, which reaches beyond those 1.5 eV. Within 1.5 eV of the Fermi level it is lowest (0.31) at −0.40 eV."]}, "run_times": {"this_property": ["Our DFT code, r²SCAN single point with density of states (5 atoms, 11×11×11 k-mesh, 21×21×21 k-mesh for the density of states): 11 s on 16 vCPUs (AMD EPYC)."]}}